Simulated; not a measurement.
{"formula": "Sr2ZnWO6", "space_group": "Fm-3m", "property": "dielectric response", "method": {"name": "r²SCAN perturbation theory, at 0 K", "program": "dft", "known_error": "In our tests against measurements, in r²SCAN, electronic permittivities under 5, in transition metals' compounds, were typically 10% off (4 crystals)."}, "notes": ["The indices and the reflectance, at normal incidence, hold well below the gap and above the vibrations, and the polarisability is by Clausius and Mossotti's relation.", "Tensors have x along a and y in the plane of a and b, and a Born tensor is that of the atom at its site's listed position, with a row for each direction of the field.", "The listed frequencies are harmonic, at Γ and transverse, with each degenerate set given once, and a negative one is imaginary. Stability away from Γ wasn't calculated.", "The values leave out spin–orbit coupling.", "The remaining notes are on the crystal's structure and ground state.", "A real form can lie above another if it is made at high pressure or temperature. DFT can also misrank two forms, as r²SCAN puts rutile above anatase, and hcp Co above bcc.", "In a wide-gap oxide of Ti, V, Nb, Ta, Mo or W, the gap in r²SCAN is typically 0 to 15% below the measured edge of absorption, by our tests.", "With spin–orbit coupling a gap in r²SCAN is usually too narrow, so it needn't be nearer the real one than the gap without."], "caution": "Some of these results are doubtful; see the notes after them.", "structure": {"cell": {"a": 7.944}, "sites": [["Sr", "8c", 0.25, 0.25, 0.25], ["Zn", "4a", 0, 0, 0], ["W", "4b", 0.5, 0.5, 0.5], ["O", "24e", 0.2594, 0, 0]], "relaxed_in": "r²SCAN", "starting_structure": "a calculated one from the Materials Project"}, "values": {"static_permittivity": null, "electronic_permittivity": 4.37, "ionic_permittivity": null, "refractive_index": 2.09, "principal_refractive_indices": [2.089, 2.089, 2.089], "birefringence": 0.0, "reflectance_below_the_gap": 0.124, "electronic_polarisability_Å3_per_formula_unit": 15.8, "static_permittivity_tensor": null, "electronic_permittivity_tensor": [[4.37, 0, 0], [0, 4.37, 0], [0, 0, 4.37]], "born_charges_e": [{"site": "Sr", "mean": 2.58}, {"site": "Zn", "mean": 3.06}, {"site": "W", "mean": 7.21}, {"site": "O", "mean": -2.57, "tensor": [[-4.11, 0, 0], [0, -1.8, 0], [0, 0, -1.8]]}], "infrared_active_frequencies_cm-1": [100, 190, 285, 641], "permittivity_that_each_adds": null, "other_optical_frequencies_cm-1": [-133, 116, 200, 434, 600, 873], "highest_polar_longitudinal_frequency_cm-1": 774}, "measured": ["Measured on Sr2ZnWO6 (P21/c): highest zone-centre phonon 855 cm⁻¹ (powder, Raman)."], "ground_state": {"method": "r²SCAN", "program": "dft", "energy_above_hull_meV_per_atom": 12, "magnetic_order": "none"}, "notes_on_the_results": {"notes": ["The static permittivity is too unsure to count as a result. A vibration at Γ is imaginary, at 133i cm⁻¹, so in r²SCAN the crystal would distort, unless zero-point motion or heat holds it. The ions' response holds only at a minimum. Moving the atoms along the vibration at 133i cm⁻¹ would lower the space group to I4/m, R-3 or C2/m, or further, depending on how its components are combined. As calculated, the static permittivity would be 42.2.", "The lowest optical vibration's kinetic energy is 100% O, and the highest one's 100% O.", "The structure's symmetry forbids piezoelectricity.", "The remaining notes are on the crystal's structure and ground state.", "The crystal lies 12 meV per atom above another structure of this formula, a measured one (COD 1563083) in space group P2_1/c."]}, "run_times": {"this_property": ["r²SCAN DFPT Γ-point phonons, permittivity and Born charges with their ground state (10 atoms, 4×4×4 k-mesh, further k-points of its own for the field's response): 38 s on 4 vCPUs (AMD EPYC)."]}}